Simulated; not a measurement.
{"formula": "Zn3CoFe8O16", "space_group": "P-4m2", "property": "lattice thermal conductivity", "of": {"temperature_K": 600}, "method": {"name": "the phonons' Boltzmann equation with three-phonon, four-phonon and isotope scattering but none by spins, and wave-like tunnelling between branches, on forces from r²SCAN+U", "program": "The DFT code, phono3py 4.13 and FourPhonon 1.3, with our own scripts for the force constants", "known_error": "In our test of r²SCAN near 300 K on 7 crystals with such strongly damped phonons, it was typically a factor of 1.4 from the measured value, and mostly too low. None of those was a metal or a magnet, or held hydrogen."}, "notes": ["The crystal is taken as perfectly ordered, and any mixing of its elements on one kind of site, as in a solid solution, would usually lower the conductivity, and greatly if their masses differ widely.", "The conductivity is a mean over directions, for the perfect lattice as it is at 0 K, whether or not that survives to this temperature.", "The force constants were fitted to the forces in 26 randomly displaced supercells, with Born charges found by perturbation theory with PBEsol+U, on the crystal as relaxed in that, with a U of 3.32 eV on Co and 3.5 eV on Fe.", "The forces are those of the antiferromagnetic state that was calculated, at 0 K. Heat that the spins carry is left out, and so is their scattering of phonons. That scattering would lower the lattice's part, above all where the spins are disordered. In our test at 300 K, MnF₂, MnO and MnTe, and NiO and Fe₂O₃ with a U, came out at 0.7 to 1.4 times their measured conductivities, but Cr₂O₃ at 3.4 times.", "The strongest bonds set the cubic forces' share, which says little of a loosely held atom.", "The carriers' medians are weighted by the heat that each mode carries, and that of the free path needn't be the product of the other two. These medians follow whichever modes still carry the heat, so more scattering can raise them.", "Branches are counted from the lowest at each wavevector.", "The phonons' mesh has 245 wavevectors, and a listed mode's share of the heat is that of all its equivalent wavevectors together. The modes nearest Γ also stand for the longer waves that the mesh misses, so their shares, and those of the lowest frequencies, depend on the mesh.", "Tunnelling between branches is in the conductivity, and is left out of the shares of the heat and of the medians.", "But for a few atoms, the crystal's cell is nearly 2 copies of a smaller one.", "The smaller cell's bands and phonon branches are folded into this one's zone, so a gap may be direct, or a state or mode lie at Γ, only by that folding.", "An element's sites are numbered in the order in which the structure lists them.", "The heat capacity and the diffusivity too are the vibrations' alone.", "Wavevectors q are in the reciprocal axes of the conventional cell.", "The remaining notes are on the crystal's structure and ground state.", "In our tests on oxides, the gap in r²SCAN with a U missed measured ones by 0.5 eV on average, and was about as often too wide as too narrow.", "r²SCAN+U can choose the wrong magnetic order, or give one to a crystal that really has none."], "caution": "Some of these results are doubtful; see the notes after them.", "values": {"conductivity_W_per_m_K": 8.9, "conductivity_by_axis_W_per_m_K": {"a": 8.8, "b": 8.8, "c": 8.9}, "isotopically_pure_conductivity_W_per_m_K": 8.9, "conductivity_in_100_nm_grains_W_per_m_K": 5.1, "frequency_below_which_heat_is_carried_in_100_nm_grains_cm-1": {"50%": 82, "90%": 229}, "percent_of_heat_by_the_lowest_three_branches_in_100_nm_grains": 72, "lattice_thermal_diffusivity_mm2_per_s": 2.5, "isochoric_heat_capacity_MJ_per_m3_K": 3.59, "heat_carriers": {"median_free_path_nm": 84, "median_speed_km_per_s": 3.7, "median_lifetime_ps": 16, "percent_of_heat_capacity_that_carries_half_the_heat": 0.32}, "frequency_below_which_heat_is_carried_cm-1": {"50%": 64, "90%": 127}, "percent_of_heat_by_frequency_cm-1": {"0 to 50": 32, "50 to 75": 30, "75 to 100": 21, "100 to 125": 7, "125 to 150": 2, "150 to 175": 1, "175 to 200": 1, "200 to 225": 1, "225 to 250": 2, "over 250": 4}, "percent_of_heat_by_branch": {"1": 25, "2": 35, "3": 24, "4": 4, "5": 1, "6": 0, "7 to 84": 10}, "modes_that_carry_the_most_heat": [{"branch": 3, "at": "q = (1/7, 0, 0)", "equivalent_wavevectors": 4, "frequency_cm-1": 59, "speed_km_per_s": 7.2, "lifetime_ps": 29, "percent_of_heat": 7.6}, {"branch": 2, "at": "q = (1/7, 0, 0)", "equivalent_wavevectors": 4, "frequency_cm-1": 33, "speed_km_per_s": 4.1, "lifetime_ps": 86, "percent_of_heat": 7.5}, {"branch": 3, "at": "q = (1/7, 0, 1/5)", "equivalent_wavevectors": 8, "frequency_cm-1": 84, "speed_km_per_s": 7.1, "lifetime_ps": 13, "percent_of_heat": 5.9}, {"branch": 2, "at": "q = (1/7, 0, 1/5)", "equivalent_wavevectors": 8, "frequency_cm-1": 40, "speed_km_per_s": 3.6, "lifetime_ps": 35, "percent_of_heat": 3.9}, {"branch": 2, "at": "q = (1/7, 1/7, 1/5)", "equivalent_wavevectors": 8, "frequency_cm-1": 57, "speed_km_per_s": 3.9, "lifetime_ps": 30, "percent_of_heat": 3.7}, {"branch": 3, "at": "q = (0, 0, 1/5)", "equivalent_wavevectors": 2, "frequency_cm-1": 55, "speed_km_per_s": 6.8, "lifetime_ps": 27, "percent_of_heat": 3.2}, {"branch": 2, "at": "q = (0, 0, 1/5)", "equivalent_wavevectors": 2, "frequency_cm-1": 33, "speed_km_per_s": 4.0, "lifetime_ps": 76, "percent_of_heat": 3.1}, {"branch": 1, "at": "q = (0, 0, 1/5)", "equivalent_wavevectors": 2, "frequency_cm-1": 33, "speed_km_per_s": 4.0, "lifetime_ps": 76, "percent_of_heat": 3.1}], "heat_capacity_weighted_anharmonic_linewidth_percent_of_frequency": 4.3, "cubic_forces_at_classical_thermal_displacements_percent_of_harmonic": 24, "four_phonon_percent_of_heat_carrying_phonons_scattering": 9, "tunnelling_percent_of_conductivity": 8}, "structure": {"cell": {"a": 5.973, "c": 8.458}, "sites": [["Zn", "1a", 0, 0, 0], ["Zn", "2g", 0, 0.5, 0.2492], ["Co", "1c", 0.5, 0.5, 0.5], ["Fe", "4j", 0.2502, 0, 0.375], ["Fe", "4k", 0.2499, 0.5, 0.8746], ["O", "4j", 0.2309, 0, 0.6152], ["O", "4j", 0.2695, 0, 0.1349], ["O", "4k", 0.2305, 0.5, 0.6349], ["O", "4k", 0.27, 0.5, 0.1142]], "relaxed_in": "r²SCAN+U (U = 2.3 eV on Co and 2.5 eV on Fe)", "starting_structure": "a calculated one from the Materials Project"}, "ground_state": {"method": "r²SCAN+U", "program": "dft", "energy_above_hull_meV_per_atom": 3, "magnetic_order": "antiferromagnetic"}, "notes_on_the_results": {"notes": ["The conductivity would be 9% higher without four-phonon scattering, and unchanged in the relaxation-time approximation.", "Our own correction for the longest sound waves, which phono3py's mesh samples poorly, gives 19% of the conductivity.", "The grains' walls are taken to scatter every phonon. The conductivity in grains includes 0.75 W/(m K) of tunnelling, which was calculated again with the walls' scattering added to the modes' widths.", "Tunnelling isn't calculated again for the mean values without four-phonon scattering and with one isotope of each element, but is held at 0.75 W/(m K).", "By the fitted force constants, the lowest optical mode at Γ is 117 cm⁻¹, moving the atoms mostly perpendicular to c, with 68% of its kinetic energy on Fe (43% on Fe2 and 25% on Fe1), 18% on Zn (18% on Zn2) and 14% on O; and the lowest mode of the waves that double the cell, at Z, is 75 cm⁻¹, moving the atoms mostly perpendicular to c, with 46% of its kinetic energy on Fe (28% on Fe2 and 18% on Fe1), 32% on Zn (17% on Zn2 and 16% on Zn1) and 22% on O. A mode can be low because its atoms are heavy, so these shares needn't show which atom is held most loosely.", "At 600 K its phonons are strongly damped. Heat then also shifts their frequencies, which is left out, and can change the value by a third or more.", "A separate calculation of its harmonic spectrum, by frozen waves, found no imaginary mode at its own wavevectors."]}, "run_times": {"this_property": ["Drawing of randomly displaced supercells: 4 s on 4 vCPUs (AMD EPYC).", "r²SCAN+U single point, 17 runs (spin-polarised): from 72 s (168 atoms, 3 k-points) to 7.4 min (280 atoms, 3 k-points) on 16 vCPUs (AMD EPYC), summing to 74 min.", "r²SCAN+U single point, 12 runs (spin-polarised): from 6 s (224 atoms, 2 k-points) to 19 s (280 atoms, 8 k-points) on one H100 GPU, summing to 97 s.", "r²SCAN+U single point (280 atoms, 8 k-points, spin-polarised): 9.6 min on 32 vCPUs (Intel Xeon).", "PBEsol+U single point, 2 runs (56 atoms, 16 k-points, spin-polarised): 33 to 49 s each on 4 vCPUs (Intel Xeon 6975P-C).", "PBEsol+U single point, 2 runs (56 atoms, spin-polarised): 30 s (100 k-points) and 41 s (128 k-points) on 16 vCPUs (AMD EPYC).", "PBEsol+U search for the lowest filling of the orbitals (56 atoms, 9 k-points, spin-polarised, light settings): 6 s on one H100 GPU.", "PBEsol+U relaxation (56 atoms, 32 k-points, spin-polarised, 5 steps): 31 s on 16 vCPUs (AMD EPYC).", "PBEsol+U single point with band energies (56 atoms, 100 k-points, bands at 42 k-points, spin-polarised): 1.8 min on 16 vCPUs (AMD EPYC).", "PBEsol+U single point with band energies (56 atoms, 100 k-points, bands at 6 k-points, spin-polarised): 5 s on one H100 GPU.", "PBEsol+U DFPT permittivity and Born charges with their ground state (56 atoms, 100 k-points, 400-point k-mesh for the field's response in a reduced basis, spin-polarised): 53 min on 32 vCPUs (Intel Xeon).", "phono3py and FourPhonon, phonon Boltzmann transport with three-phonon scattering and randomly sampled four-phonon processes, after a fit of force constants to given forces (28 atoms, 245 three-phonon q-points): 5.2 min on 16 vCPUs (AMD EPYC).", "Together these used 55 vCPU-hours and 1.8 min of an H100."]}}